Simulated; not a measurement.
{"formula": "Ti3VIn2", "space_group": "P-3m1", "property": "optical response and colour of a metal", "method": {"name": "r²SCAN", "program": "dft", "known_error": "In our tests on 21 metals, its reflectance near 633 nm missed the measured one by 4 percentage points in the median, but by 19 to 28 in copper, TiN and AuAl₂, and in an earlier test by 38 in VN."}, "notes": ["The spectrum is that of independent particles, without local fields or spin–orbit coupling. The free electrons' damping isn't calculated, but taken as 0.1 eV. The transitions between bands are smeared by 0.1 eV, and their lifetimes, which would smooth peaks and dips, are left out.", "A reflectance is a flat surface's at normal incidence, and the colour is that of its mirror reflection in daylight. They and ε are means over polarisations. The film is free-standing and has that mean ε, and the sunlight is AM1.5G. The sphere is far smaller than the wavelength, and a value for a range is a mean over photon energy.", "These are the figures of the magnetic order that is given, and can change much with that order. The plasma energy and colour can be far off if the moments are false.", "The lowest plasmon is taken as the first energy at which ε₁ rises through zero with an ε₂ under 2, or under 5 if that zero is sharp. The strongest peak of energy loss can lie far higher. Over 8 eV ε₁ often grazes zero, so the plasmon can be many eV wide, and another zero could have counted. Its energy hasn't been tested against measurement.", "The remaining notes are on the crystal's structure and ground state.", "r²SCAN can give a metal moments that are too large, or that the real one lacks, and can choose the wrong order."], "structure": {"cell": {"a": 4.671, "c": 5.711}, "sites": [["Ti", "1a", 0, 0, 0], ["Ti", "2d", "1/3", "2/3", 0.3137], ["V", "1b", 0, 0, 0.5], ["In", "2d", "1/3", "2/3", 0.8]], "relaxed_in": "r²SCAN", "starting_structure": "a guess, made by putting other elements into a known structure and scaling its cell"}, "values": {"unscreened_plasma_energy_of_free_electrons_eV": 2.13, "least_unscreened_plasma_energy_over_polarisations_eV": 1.89, "polarisation_of_plasmon_and_onset": "along c", "lowest_plasmon_eV": 14.56, "interband_onset_eV": null, "reflectance_percent": {"450 nm": 52, "550 nm": 52, "633 nm": 51, "650 nm": 50}, "permittivity_at_633_nm": {"ε1": 7.5, "ε2": 22}, "interband_ε2": {"0.5 eV": 36, "0.75 eV": 29, "1 eV": 28, "1.25 eV": 29, "1.5 eV": 26, "2 eV": 22, "3 eV": 17, "5 eV": 8.1}, "colour_CIELAB": {"L*": 77, "a*": 0, "b*": 0, "C*": 0}, "sunlight_absorbed_by_an_opaque_piece_percent": 47, "daylight_through_a_10_nm_film_percent": 21, "width_of_hyperbolic_range_eV": 0.0, "absorption_of_a_small_sphere_in_water_um2_per_um3": {"400 to 700 nm": 13, "700 to 1350 nm": 4.4}, "mean_interband_ε2_from_800_to_2500_nm": 29}, "ground_state": {"method": "r²SCAN", "program": "dft", "energy_above_hull_meV_per_atom": 48, "magnetic_order": "ferromagnetic"}, "notes_on_the_results": {"notes": ["The free electrons' plasma energy is 2.13 eV (1.9 across c and 2.5 along c). The plasmon is given for light polarised along c, where the crystal conducts best. That polarisation's ε₁ first rises through zero at 0.51 eV, but with an ε₂ of 35 that is too damped to count as a plasmon. The lowest zero that is sharp, or has little loss, is the plasmon at 14.56 eV.", "Up to 8 eV, the mean ε₂ of the transitions between bands has a local peak of 8.5 at 6.3 eV. For light polarised along c, the ε₂ of the transitions between bands is already over 1 at 0.3 eV, the lowest energy that is looked at, so no onset is given. A clear window, in which it stays under 1 just above the plasmon, is looked for only where the plasmon lies under 5 eV.", "The absorption of a small sphere of it in water has no strong, clear peak between 0.5 and 5 eV, but rises to 58 μm² per μm³ by 5 eV. The sphere's plasmon needs ε₁ near −3.5 and a small ε₂.", "From 4.29 eV to 4.75 eV, ε₁ is negative for one polarisation and positive for another, and that is the widest of several such stretches. But to count as hyperbolic it has to be larger in size than ε₂ in both, and no such range is 0.05 eV wide. Within that stretch it comes nearest at 4.41 eV, where ε is 0.47 + 7.8i across c and −0.51 + 8.0i along c."]}, "run_times": {"this_property": ["r²SCAN single point with independent-particle optics (6 atoms, 1,152 k-points, 91 bands, k·p interpolation between the k-points, spin-polarised): 1.8 min on 4 vCPUs (AMD EPYC)."]}}